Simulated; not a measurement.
{"formula": "C15H17Cl2NO", "space_group": "Cc", "property": "relaxed structure and formation energy", "method": {"name": "r²SCAN+rVV10", "program": "dft", "known_error": "On molecular and organic crystals with hydrogen in our tests, none with a Hubbard U, it put 14 formation energies 0.1 eV per atom below their measured enthalpies, and made volumes 5% too small, on average. Its competing phases and elements may have used any of our builds. Put on one zero, their energies agreed within 0.13 meV per atom in nine of ten, but about one magnetic run in fifty ended in another state."}, "notes": ["The hull is built from a list of measured and predicted phases of these elements, in the same method. Most of those were relaxed by a learned potential and then loosely by DFT, which in a few left the potential's cell as it was.", "The formation energy leaves out zero-point energy, which matters with so much hydrogen.", "The cohesive energy is relative to free atoms, and not to free molecules.", "An organic compound can lie far above the hull and still keep, since its bonds change only over high barriers.", "The groups are judged by their atoms' distances, and leave out bonds to metals.", "A label such as C1 counts that element's sites, in the structure's order.", "The formation energy is relative to graphite, H₂ molecules, O₂ molecules, N₂ molecules and Cl₂ molecules.", "Our list of phases has no other structure of this formula, so none was compared.", "In a crystal of molecules, the gap in r²SCAN+rVV10 was typically 35 to 45% narrower than by G₀W₀ in our tests."], "values": {"formation_energy_eV_per_atom": -0.095, "energy_above_hull_meV_per_atom": 247, "cohesive_energy_eV_per_atom": 4.7, "band_gap_eV": 3.49, "gap_is_direct": true, "least_direct_gap_eV": 3.49, "density_g_per_cm3": 1.49, "volume_Å3_per_atom": 9.25, "magnetic_order": "none", "covalent_groups_of_non_metals_per_formula_unit": {"C15H17Cl2NO": 1}, "dimensions_of_bonding": 0, "is_polar": true, "nearest_neighbours_Å": {"C–H": 1.08, "C–C": 1.39, "C–O": 1.42, "C–N": 1.44, "C–Cl": 1.76}, "neighbours": {"C1, C4, C12 and C13": "1 H at 1.08 to 1.09 Å and 2 C at 1.39 Å (C–C–C 119 to 121°)", "C2 and C14": "2 H at 1.09 to 1.10 Å (106 to 107° apart) and 2 C at 1.50 to 1.53 Å (C–C–C 109°)", "C3 and C15": "3 C at 1.39 to 1.50 Å", "C5": "1 H at 1.09 Å and 3 C (1 at 1.50 and 2 at 1.52 Å)", "C6": "1 N at 1.44 Å and 3 C (1 at 1.50 and 2 at 1.52 Å)", "C7": "2 C at 1.50 and 1.52 Å (61° apart) and 2 Cl at 1.76 Å", "C8 and C9": "2 H at 1.09 to 1.11 Å (108° apart), 1 N at 1.46 Å and 1 C at 1.52 Å (N–C–C 109°)", "C10 and C11": "2 H at 1.09 to 1.10 Å (109 to 110° apart), 1 O at 1.42 to 1.43 Å and 1 C at 1.52 Å (O–C–C 110 to 112°)", "H1, H2, H3, H4, H5, H6, H7, H8, H9, H10, H11, H12, H13, H14, H15, H16 and H17": "1 C at 1.08 to 1.11 Å", "O": "2 C at 1.42 and 1.43 Å (110° apart)", "N": "3 C (1 at 1.44 and 2 at 1.46 Å)", "Cl1 and Cl2": "1 C at 1.76 Å"}, "lowest_mixture_of_other_formulas": [{"formula": "CH4", "space_group": "I-43m", "share_of_atoms": 0.347, "formation_energy_eV_per_atom": -0.258, "structure_is_from": "the Materials Project"}, {"formula": "C", "share_of_atoms": 0.347}, {"formula": "NH4Cl", "space_group": "P-43m", "share_of_atoms": 0.167, "formation_energy_eV_per_atom": -0.706, "structure_is_from": "the Materials Project"}, {"formula": "(H3O)Cl", "space_group": "R3m", "share_of_atoms": 0.139, "formation_energy_eV_per_atom": -0.969, "structure_is_from": "the Materials Project"}], "energy_above_that_mixture_meV_per_atom": 247}, "structure": {"cell": {"a": 15.398, "b": 13.249, "c": 6.534, "beta": 92}, "sites": [["C", "4a", 0, 0.0715, 0], ["C", "4a", -0.0007, 0.3663, 0.4708], ["C", "4a", 0.0551, 0.1901, 0.2544], ["C", "4a", 0.0672, 0.13, 0.0826], ["C", "4a", 0.0957, 0.354, 0.438], ["C", "4a", 0.1263, 0.2568, 0.3393], ["C", "4a", 0.1368, 0.3579, 0.2334], ["C", "4a", 0.1867, 0.1594, 0.6218], ["C", "4a", 0.2542, 0.1506, 0.2979], ["C", "4a", 0.2727, 0.1279, 0.7231], ["C", "4a", 0.3391, 0.1225, 0.4077], ["C", "4a", 0.4064, 0.3664, 0.7595], ["C", "4a", 0.4193, 0.4264, 0.5888], ["C", "4a", 0.4605, 0.2371, 0.0204], ["C", "4a", 0.4738, 0.3079, 0.8445], ["H", "4a", 0.0103, 0.0255, 0.866], ["H", "4a", 0.1293, 0.1306, 0.0099], ["H", "4a", 0.1392, 0.3812, 0.5601], ["H", "4a", 0.1454, 0.0921, 0.5941], ["H", "4a", 0.1525, 0.2103, 0.7235], ["H", "4a", 0.2201, 0.0804, 0.2534], ["H", "4a", 0.2629, 0.0823, 0.8597], ["H", "4a", 0.2667, 0.1934, 0.159], ["H", "4a", 0.3099, 0.1958, 0.7659], ["H", "4a", 0.3431, 0.3646, 0.8275], ["H", "4a", 0.3767, 0.0723, 0.3124], ["H", "4a", 0.3661, 0.4709, 0.524], ["H", "4a", 0.3769, 0.1907, 0.446], ["H", "4a", 0.3913, 0.2311, 0.0496], ["H", "4a", 0.4659, 0.1026, 0.8342], ["H", "4a", 0.4918, 0.2665, 0.1616], ["H", "4a", 0.4901, 0.08, 0.0949], ["O", "4a", 0.3226, 0.0677, 0.5903], ["N", "4a", 0.2034, 0.2132, 0.4324], ["Cl", "4a", 0.0732, 0.3838, 0.0096], ["Cl", "4a", 0.241, 0.4115, 0.2196]], "relaxed_in": "r²SCAN+rVV10", "before_relaxation": {"source": "a measured one from the Crystallography Open Database", "space_group": "Cc", "cell": {"a": 15.598, "b": 13.518, "c": 6.682, "beta": 91.97}, "sites": [["C", "4a", 0, 0.0741, 0], ["C", "4a", 0.0011, 0.3656, 0.4565], ["C", "4a", 0.0554, 0.1918, 0.2457], ["C", "4a", 0.0666, 0.1323, 0.0776], ["C", "4a", 0.0965, 0.3523, 0.4262], ["C", "4a", 0.1263, 0.2567, 0.3291], ["C", "4a", 0.1378, 0.3562, 0.2274], ["C", "4a", 0.184, 0.1584, 0.6043], ["C", "4a", 0.2535, 0.152, 0.2906], ["C", "4a", 0.2681, 0.1279, 0.707], ["C", "4a", 0.3364, 0.1235, 0.4011], ["C", "4a", 0.4089, 0.3645, 0.7545], ["C", "4a", 0.4209, 0.4239, 0.5894], ["C", "4a", 0.4618, 0.2352, 0.0055], ["C", "4a", 0.4752, 0.3061, 0.8351], ["H", "4a", 0.0096, 0.0345, 0.8907], ["H", "4a", 0.1255, 0.129, 0.0097], ["H", "4a", 0.1314, 0.3729, 0.5387], ["H", "4a", 0.1486, 0.0961, 0.5767], ["H", "4a", 0.1515, 0.2035, 0.6927], ["H", "4a", 0.2248, 0.086, 0.2477], ["H", "4a", 0.2594, 0.0872, 0.8247], ["H", "4a", 0.2668, 0.1927, 0.1667], ["H", "4a", 0.3039, 0.1899, 0.7487], ["H", "4a", 0.3502, 0.3637, 0.8167], ["H", "4a", 0.3708, 0.082, 0.3167], ["H", "4a", 0.3714, 0.4645, 0.5327], ["H", "4a", 0.372, 0.1822, 0.4377], ["H", "4a", 0.3989, 0.2288, 0.0277], ["H", "4a", 0.47, 0.1083, 0.8257], ["H", "4a", 0.4886, 0.2618, 0.1287], ["H", "4a", 0.4935, 0.0896, 0.0657], ["O", "4a", 0.3185, 0.0691, 0.5787], ["N", "4a", 0.2021, 0.2132, 0.4218], ["Cl", "4a", 0.0764, 0.3828, 0.0081], ["Cl", "4a", 0.2407, 0.4079, 0.2158]]}}, "measured": ["Measured at 200 K: a = 15.598 Å, b = 13.518 Å, c = 6.682 Å and β = 91.97° (Bissember et al., Organic letters, 2007; COD 1505597). The relaxed volume is 5.4% smaller. In the measured cell, the relaxed fractional coordinates put every atom but H within 0.09 Å of its measured place, and every H within 0.26 Å. A measured place of H is often rough, above all where it was found with X-rays, which hardly see H and put it too near the atom that it is bonded to."], "notes_on_the_results": {"notes": ["DFT reaches this structure both by itself and after a learned potential has taken the relaxation's first steps. No distortion of lower symmetry was looked for, except any that an order of spins or orbitals brings, so the crystal may be unstable against one.", "Its volume ends 5% smaller than in the measured structure from which it began. The calculation leaves out thermal and zero-point expansion.", "The strongest bonds, judged by their lengths, form separate C₁₅H₁₇ONCl₂ groups, and the shortest contact between those is H–H at 2.13 Å. Between atoms other than H it is C–O at 3.27 Å.", "No moments survive from a start with parallel spins.", "The band gap is direct, at Γ. The valence bands are as high at the zone-boundary point k = (0.5, 0.5, 0), to within 0.01 eV. Here k is in the reciprocal axes of the conventional cell."]}, "run_times": {"relaxation_and_ground_state": ["The learned potential PET-MAD, first guess at the structure, which DFT may not use (72 atoms): 56 s on 4 vCPUs (AMD EPYC).", "r²SCAN+rVV10 single point, 2 runs (72 atoms, 16 k-points, spin-polarised): 31 to 39 s each on 16 vCPUs (Intel Xeon).", "r²SCAN+rVV10 relaxation, 4 runs (72 atoms): from 20 s (8 k-points, 10 steps) to 61 s (16 k-points, 12 steps) on 16 vCPUs (Intel Xeon), summing to 2.7 min.", "r²SCAN+rVV10 single point with band energies, 2 runs (72 atoms, 16 k-points): 27 s (bands at 12 k-points) and 53 s (bands at 39 k-points) on 16 vCPUs (Intel Xeon).", "Together these used 86 vCPU-minutes."]}}